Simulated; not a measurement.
{"formula": "SrCaZn2", "space_group": "R3m", "property": "Bader charges", "method": {"name": "r²SCAN, with Bader's analysis of the density", "program": "our DFT code", "known_error": "In our tests on over 100 crystals, our DFT code's and VASP's mean charges of an element differed by 0.01 e in the median, and by about 0.3 e at most, in perchlorates, where our DFT code's match a calculation with all the electrons."}, "notes": ["A Bader charge is not an oxidation state: in a salt it's usually smaller, and in an alloy it also counts how the atoms share the space.", "Our own script averages the atoms' charges, and gives any maximum of the density on a bond between two like atoms of a non-metal or metalloid to those atoms.", "Electrons between the atoms, as in an electride, count as an atom's unless the density has a maximum there."], "caution": "The crystal's structure or ground state is in some doubt; see the notes after the results.", "structure": {"cell": {"a": 4.426, "c": 22.414}, "sites": [["Sr", "3a", 0, 0, 0], ["Ca", "3a", 0, 0, 0.1748], ["Zn", "3a", 0, 0, 0.4276], ["Zn", "3a", 0, 0, 0.7615]], "relaxed_in": "r²SCAN", "starting_structure": "a calculated one from the Alexandria database"}, "values": {"mean_charges_e": {"Sr": 1.13, "Ca": 0.95, "Zn": -1.04}, "mean_basin_volumes_Å3": {"Sr": 30.1, "Ca": 30.5, "Zn": 33.1}}, "ground_state": {"method": "r²SCAN", "program": "our DFT code", "energy_above_hull_meV_per_atom": 21, "magnetic_order": "none"}, "notes_on_the_results": {"notes": ["The remaining notes are on the crystal's structure and ground state.", "No moments are counted, by the atomic spheres and the net moment, but the run that gives the ground state's energy is spin-polarised, which the real crystal may not be. Its spin density's absolute value adds up to 0.16 μB per atom. Other results here may be for a state without spin."]}, "run_times": {"this_property": ["Our DFT code, r²SCAN single point with Bader charges (4 atoms, 1,728 k-points, spin-polarised): 71 s on 16 vCPUs (Intel Xeon)."]}}